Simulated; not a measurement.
{"material": "amorphous Si₂₆Ag₁₆S₅₈", "nominal_atomic_percent": {"Ag": 16.0, "S": 58.0, "Si": 26.0}, "how_its_cells_were_made": "The learned potential PET-MAD-S 1.6 cooled 6 melts of about 100 atoms (starting temperature 1500 to 1800 K) at 17 to 20 K/ps, under 1 GPa and with its pressure corrected to DFT's, to 45% of their starting temperature, and then to 300 K in a few ps. VASP, in r²SCAN+rVV10 without spin, then relaxed each glass's atoms and volume at 0 K. The melts were cooled under a load, which was chosen to bring six trial glasses near their measured densities. So fast a quench leaves more disorder than a real glass has, and the composition may really crystallise or unmix.", "cell": "Number 2 of 6. One cell's values scatter about the glass's.", "atoms_in_the_cell": {"Ag": 16, "S": 58, "Si": 26}, "structure": {"method": "A learned potential's quench, last relaxed in r²SCAN+rVV10 by our DFT code.", "cubic_cell_side_angstrom": 13.063, "positions_angstrom": {"Ag": [[2.76, 3.57, 2.02], [9.71, 6.44, 2.62], [5.66, 8.44, 8.27], [7.23, 12.43, 9.34], [6.04, 0.83, 0.04], [1.07, 0.23, 8.81], [9.32, 6.98, 12.81], [4.56, 11.27, 5.74], [7.13, 11.41, 3.32], [4.0, 0.83, 2.5], [8.33, 3.35, 10.12], [1.5, 6.36, 12.21], [6.57, 8.57, 3.08], [0.23, 8.54, 0.56], [6.88, 9.94, 10.7], [9.08, 11.56, 1.2]], "S": [[7.16, 4.79, 8.33], [11.66, 5.08, 11.15], [3.14, 8.97, 8.5], [1.66, 5.72, 9.34], [3.54, 2.01, 0.18], [6.5, 10.86, 7.51], [6.36, 2.95, 1.97], [10.31, 1.93, 10.92], [2.14, 11.36, 2.95], [1.71, 12.17, 12.5], [8.96, 11.02, 5.27], [11.12, 8.07, 4.79], [9.16, 1.96, 3.94], [11.66, 10.64, 0.22], [12.34, 0.99, 0.45], [2.72, 12.53, 6.91], [0.55, 6.87, 6.65], [4.06, 6.01, 7.15], [10.46, 3.67, 1.07], [3.0, 4.82, 4.13], [0.92, 2.19, 10.47], [8.7, 11.41, 11.47], [5.44, 11.73, 1.28], [9.8, 9.88, 8.2], [4.55, 5.82, 1.31], [8.73, 0.85, 0.8], [4.41, 10.39, 11.25], [8.63, 1.81, 7.37], [7.41, 6.12, 3.22], [6.33, 3.72, 5.26], [5.3, 1.56, 7.59], [11.53, 6.78, 1.06], [10.27, 6.52, 8.39], [10.74, 8.46, 11.03], [4.5, 9.12, 4.39], [1.94, 1.57, 4.13], [5.93, 0.43, 4.18], [7.27, 5.47, 12.7], [0.94, 4.35, 0.37], [0.73, 10.08, 6.04], [7.46, 7.64, 9.94], [7.61, 7.73, 6.24], [2.3, 2.94, 7.22], [9.55, 4.96, 5.58], [12.52, 0.61, 6.73], [6.73, 1.44, 10.75], [1.2, 8.64, 11.21], [6.51, 8.65, 0.32], [11.92, 3.76, 8.33], [3.17, 8.91, 1.0], [4.28, 3.82, 10.04], [1.2, 7.98, 3.23], [11.97, 11.93, 10.36], [3.52, 0.34, 10.18], [4.3, 6.85, 11.09], [9.08, 9.4, 2.36], [11.74, 11.42, 3.39], [12.83, 3.9, 5.04]], "Si": [[6.53, 5.06, 1.7], [2.89, 9.37, 3.09], [1.29, 0.17, 5.59], [3.13, 4.5, 8.37], [5.56, 6.82, 12.81], [2.33, 1.06, 11.85], [10.33, 9.91, 3.98], [12.02, 4.89, 0.22], [8.19, 9.78, 6.84], [8.63, 6.0, 7.18], [3.19, 8.68, 10.68], [9.7, 2.81, 5.82], [12.67, 12.29, 12.36], [12.01, 3.13, 10.38], [1.89, 3.48, 5.15], [0.19, 8.3, 5.1], [10.39, 1.79, 0.06], [2.33, 7.06, 7.83], [10.59, 10.57, 11.38], [4.97, 1.84, 9.67], [6.85, 2.95, 7.14], [0.57, 11.42, 4.4], [9.39, 8.16, 9.39], [11.93, 2.65, 6.48], [4.84, 10.04, 0.29], [7.0, 2.2, 3.91]]}}, "density": {"method": "The volume that VASP's r²SCAN+rVV10 gave after the learned potential's quench.", "known_error": "It was about 4% under the measured density in 32 chalcogenide glasses and films.", "g_per_cm3": 3.22}, "thermal_conductivity": {"method": "Calculated by the harmonic theory of Allen and Feldman, in r²SCAN+rVV10 without spin, by our plane-wave PAW DFT code. That relaxed the cell's atoms again at its volume, to 0.003 eV/Å, and found its force constants by perturbation theory, at 420 eV and Γ. They were interpolated to 4×4×4 wavevectors, with the long-ranged forces of the Born charges. A mode's diffusivity sums its couplings to the others by the heat flux, and we gave that sum's delta function a Gaussian's standard deviation of 0.69 meV, which is four spacings of the lower half of the modes. The modes have Bose–Einstein statistics, and the structure is frozen at every temperature. Anharmonicity, the long free paths of sound waves, any electrons' heat and a film's interfaces are left out.", "known_error": "It usually reads low, and it failed its check on changes. For about 35 chalcogenide glasses and films at room temperature, it gave a median of about 0.75 of the measured value, and 0.6 to 1.15 for eight in ten. Most bulk selenides read about 0.7, as did Ge₂Sb₂Te₅, the best-measured film, while one laboratory's films and two Te-rich glasses mostly read high. It followed the changes among bulk Ge–Ga–Se glasses, but among like tellurides it did worse than assuming none. Other temperatures are unchecked, and many such glasses soften or crystallise below 600 K.", "at_300_k_w_per_m_k": 0.282, "along_x_y_and_z_at_300_k_w_per_m_k": [0.281, 0.297, 0.269], "by_temperature_w_per_m_k": {"100 K": 0.201, "150 K": 0.238, "200 K": 0.259, "250 K": 0.273, "300 K": 0.282, "400 K": 0.293, "500 K": 0.298, "600 K": 0.301}}, "dielectric_response": {"method": "Perturbation theory in r²SCAN+rVV10 by our DFT code, on one shifted k-point, with the ions' part from the harmonic modes at Γ. One soft mode can dominate that part in a cell.", "known_error": "These weren't checked against measurements, and defect levels in a quenched cell's gap can inflate them. In 99 chalcogenide cells the electronic constant was a median 6% above that of a method in VASP, and the static one 9%.", "electronic_dielectric_constant": 5.41, "static_dielectric_constant": 9.99, "mean_born_charges_e": {"Ag": 1.08, "S": -1.52, "Si": 2.71}}, "run_times": ["r²SCAN+rVV10 relaxation, perturbation theory with a field and Allen–Feldman sums in our DFT code (100 atoms): 762 s on 16 vCPUs (AMD EPYC)."]}